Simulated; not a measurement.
{"formula": "Rb2PaW3O12", "space_group": "R-3m", "property": "electric field gradients and quadrupole couplings", "method": {"name": "r²SCAN", "program": "dft", "known_error": "In our tests on 74 crystals, 83 quadrupole couplings of various elements lay typically 10% from the measured ones, and within 25% four times in five, though small ones can be far off."}, "notes": ["The gradients are for atoms at rest. Vzz is the tensor's principal value of largest size. A coupling is the size of eQVzz/h, for the isotope's tabulated quadrupole moment Q (Stone, IAEA, INDC(NDS)-0833, 2021). A site's number counts its element's sites in the structure's order.", "Spin–orbit coupling is left out, which can move the gradients at and beside Pa and W. In our tests it moved some heavy elements' by next to nothing, and Bi's in Bi₂Se₃ by over half.", "We haven't compared a gradient at W with measurement, so the known error doesn't cover it.", "The remaining notes are on the crystal's structure and ground state.", "Few compounds of Pa have been made, so a missing competing phase is likelier than usual."], "caution": "Some of these results are doubtful; see the notes after them.", "structure": {"cell": {"a": 7.341, "c": 18.838}, "sites": [["Rb", "6c", 0, 0, 0.373], ["Pa", "3a", 0, 0, 0], ["W", "9d", 0.5, 0, 0.5], ["O", "18h", 0.1222, 0.8778, 0.1787], ["O", "18h", 0.1405, 0.8595, 0.934]], "relaxed_in": "r²SCAN", "starting_structure": "a calculated one from the Alexandria database"}, "values": {"sites": {"Rb": {"Vzz_1e21_V_per_m2": -0.6, "asymmetry": 0.0, "Vzz_axis": "along c", "isotope": "87Rb", "quadrupole_coupling_size_MHz": 1.94, "highest_NQR_line_MHz": 0.972}, "Pa": {"Vzz_1e21_V_per_m2": null}, "W": {"Vzz_1e21_V_per_m2": 9.75, "asymmetry": 0.96}, "O1": {"Vzz_1e21_V_per_m2": 2.65, "asymmetry": 0.84, "isotope": "17O", "quadrupole_coupling_size_MHz": 1.64, "highest_NQR_line_MHz": 0.444}, "O2": {"Vzz_1e21_V_per_m2": 1.17, "asymmetry": 0.3, "isotope": "17O", "quadrupole_coupling_size_MHz": 0.722, "highest_NQR_line_MHz": 0.213}}}, "ground_state": {"method": "r²SCAN", "program": "dft", "energy_above_hull_meV_per_atom": 46, "magnetic_order": "none"}, "notes_on_the_results": {"notes": ["In 10²¹ V/m², Vzz comes out as +9.71 (asymmetry 0.00) at Pa. That isn't given as a value, since the f shell may be partly filled, and this calculation can't be relied on for which of its orbitals are filled.", "At W, O1 and O2, a coarser mesh of k-points may change the gradient by up to a quarter, or by 0.04 × 10²¹ V/m² where it is small.", "Where the asymmetry is near 1, Vzz's sign and axis say little.", "The remaining notes are on the crystal's structure and ground state.", "The ground state's Fermi level lies about 0.2 eV above a gap of about 2.5 eV, with 1 electron between them for every 18 atoms."]}, "run_times": {"this_property": ["r²SCAN single point with electric field gradients, 2 runs (18 atoms): 11 s (7×7×7 k-mesh) and 20 s (9×9×9 k-mesh) on 16 vCPUs (Intel Xeon)."]}}